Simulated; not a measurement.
{"formula": "Sr2MgPd4Bi3", "space_group": "P-4m2", "property": "relaxed structure and formation energy", "method": {"name": "r²SCAN+rVV10", "program": "dft"}, "notes": ["A learned potential took the relaxation's first steps, and DFT finished it. No distortion of lower symmetry was looked for, except any that an order of spins or orbitals brings, so the crystal may be unstable against one.", "The values with spin–orbit coupling rest on a further run, with no atom moved. All the others leave it out. In our tests on four compounds of Pb, formation energies lay 0.12 eV per atom below measured enthalpies on average without the coupling, and 0.03 below with it.", "The hull is built from a list of measured and predicted phases of these elements, in the same method. Most of those were relaxed by a learned potential and then loosely by DFT, which in a few left the potential's cell as it was.", "In our tests the cohesive energies of 22 transition metals missed by 0.4 eV per atom on average, and a compound carries its elements' errors in proportion.", "Without spin–orbit coupling, which lowers free atoms of Tl, Pb, Bi and Po, the cohesive energy is too high.", "The states at the Fermi level are averaged over about 0.1 eV.", "A label such as Pd1 counts that element's sites, in the structure's order.", "Our list of phases has no other structure of this formula, so none was compared."], "structure": {"cell": {"a": 4.675, "c": 11.036}, "sites": [["Sr", "2g", 0, 0.5, 0.2626], ["Mg", "1a", 0, 0, 0], ["Pd", "1c", 0.5, 0.5, 0.5], ["Pd", "1d", 0, 0, 0.5], ["Pd", "2g", 0, 0.5, 0.8744], ["Bi", "1b", 0.5, 0.5, 0], ["Bi", "2g", 0, 0.5, 0.6308]], "relaxed_in": "r²SCAN+rVV10", "before_relaxation": {"source": "a calculated one from the Alexandria database", "space_group": "P-4m2", "cell": {"a": 4.774, "c": 11.045}, "sites": [["Sr", "2g", 0, 0.5, 0.2637], ["Mg", "1a", 0, 0, 0], ["Pd", "1c", 0.5, 0.5, 0.5], ["Pd", "1d", 0, 0, 0.5], ["Pd", "2g", 0, 0.5, 0.8761], ["Bi", "1b", 0.5, 0.5, 0], ["Bi", "2g", 0, 0.5, 0.6296]]}}, "values": {"formation_energy_eV_per_atom": -0.657, "energy_above_hull_meV_per_atom": 51, "cohesive_energy_eV_per_atom": 3.77, "band_gap_eV": 0.0, "states_at_fermi_level_per_eV_per_atom": 0.44, "unenhanced_sommerfeld_coefficient_mJ_per_K2_per_mol_of_atoms": 1.03, "density_g_per_cm3": 8.62, "volume_Å3_per_atom": 24.12, "magnetic_order": "none", "formation_energy_with_spin_orbit_eV_per_atom": -0.621, "band_gap_with_spin_orbit_eV": 0.0, "states_at_fermi_level_with_spin_orbit_per_eV_per_atom": 0.47, "dimensions_of_bonding": 3, "is_polar": false, "nearest_neighbours_Å": {"Pd–Bi": 2.69, "Mg–Pd": 2.72, "Sr–Bi": 3.51}, "neighbours": {"Sr": "6 Bi (4 at 3.51 and 2 at 3.72 Å), 8 Pd (4 at 3.51 and 4 at 3.64 Å) and 2 Mg at 3.72 Å [1 more Bi at 4.06 Å]", "Mg": "4 Pd at 2.72 Å, 4 Bi at 3.31 Å and 4 Sr at 3.72 Å [distorted cuboctahedron]", "Pd1 and Pd2": "4 Bi at 2.75 Å, 4 Pd at 3.31 Å and 4 Sr at 3.51 Å", "Pd3": "3 Bi (1 at 2.69 and 2 at 2.72 Å), 2 Mg at 2.72 Å and 4 Sr at 3.64 Å", "Bi1": "4 Pd at 2.72 Å, 4 Mg at 3.31 Å and 4 Sr at 3.72 Å [distorted cuboctahedron]", "Bi2": "5 Pd (1 at 2.69 and 4 at 2.75 Å) and 4 Sr at 3.51 Å [1 more Sr at 4.06 Å]"}, "lowest_mixture_of_other_formulas": [{"formula": "SrPd2Bi2", "space_group": "P2_1/m", "share_of_atoms": 0.5, "formation_energy_eV_per_atom": -0.637, "structure_is_from": "the Materials Project"}, {"formula": "SrPdBi", "space_group": "Pnma", "share_of_atoms": 0.3, "formation_energy_eV_per_atom": -0.833, "structure_is_by_analogy": true}, {"formula": "MgPd", "space_group": "Pm-3m", "share_of_atoms": 0.2, "formation_energy_eV_per_atom": -0.696, "structure_is_from": "the Materials Project"}], "energy_above_that_mixture_meV_per_atom": 51}, "notes_on_the_results": {"notes": ["The formation energy is relative to fcc Sr (ferromagnetic in r²SCAN+rVV10, unlike the real metal; the moments lower that metal by about 8 meV per Sr atom), hcp Mg, fcc Pd (ferromagnetic in r²SCAN+rVV10, unlike the real metal; the moments lower that metal by about 10 meV per Pd atom) and rhombohedral Bi.", "No lower state came from starting with parallel or opposed spins."], "on_the_method": {"known_error": "On compounds with a large volume per atom in our tests, it missed measured formation enthalpies by 0.06 eV per atom and volumes by 1.7% on average. Its competing phases and elements may have used any of our builds. Put on one zero, their energies agreed within 0.13 meV per atom in nine of ten, but about one magnetic run in fifty ended in another state."}}, "run_times": {"relaxation_and_ground_state": ["The learned potential PET-MAD, first guess at the structure, which DFT may not use (10 atoms): 12 s on 4 vCPUs (AMD EPYC).", "r²SCAN+rVV10 single point, 7 runs (10 atoms): from 15 s (128 k-points, light settings) to 33 s (384 k-points) on 4 vCPUs (AMD EPYC), summing to 2.6 min.", "r²SCAN+rVV10 single point, 3 runs (20 atoms, 64 k-points, spin-polarised, light settings): 12 to 31 s each on 16 vCPUs (AMD EPYC), summing to 61 s.", "r²SCAN+rVV10 relaxation (10 atoms, 192 k-points, 6 steps): 17 s on 16 vCPUs (AMD EPYC).", "r²SCAN+rVV10 single point with band energies (10 atoms, 196 k-points, bands at 93 k-points): 16 s on 16 vCPUs (AMD EPYC).", "r²SCAN+rVV10 single point with density of states (10 atoms, 72 k-points, 576-point k-mesh for the density of states): 13 s on 16 vCPUs (AMD EPYC).", "r²SCAN+rVV10+SOC single point with density of states (10 atoms, 72 k-points, 576-point k-mesh for the density of states): 37 s on 16 vCPUs (AMD EPYC).", "Together these used 50 vCPU-minutes."]}}